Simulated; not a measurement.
{"fragment": "CCH2CHCCCHCHC", "formula": "C8H5", "face": "Ir(100)", "about": "Part of a network of reactions for the thermal atomic layer deposition of Ir on itself. The slab was cut from the crystal at rev-vdW-DF2's lattice (a = 3.859 Å), and is 7.7 Å thick, with its lowest 60% of atoms held. In rev-vdW-DF2 its surface energy is 22% above that of the lowest face that was tried, (111). In rev-vdW-DF2's tests of this slab with Cl, CO and an adatom, a finer k-mesh than the energies' moved an energy of adsorption by up to 0.009 eV (0.5%), a wider cell (where the site was the same) by 0.02 eV (0.9%), and more held layers by 0.06 eV (3.3%), where the percentages are of those energies' mean size. This face is as it was cut. A real clean Ir(100) takes on a denser, nearly hexagonal top layer, which many adsorbates undo, and which wasn't calculated.", "method": "Plane-wave PAW DFT. rev-vdW-DF2 made the structures and vibrations, from starts that learned potentials proposed, and r²SCAN+rVV10, optB88-vdW and RPBE are single points on those structures. optB88-vdW is close kin to rev-vdW-DF2, so their agreement shows little, and RPBE has no dispersion, so it binds large fragments too weakly. A star marks what is adsorbed. Each fragment is alone in its cell on a clean face, where a film that grows is crowded and rough. Energies are electronic, with no zero-point energy unless they say so. The slab is Ir80, with its lowest 48 atoms held, in a cell of 1.19 nm² by 25 Å, with a dipole correction. Its k-mesh is 2×2 shifted for structures and 3×3 shifted for energies, which are extrapolated from a Gaussian smearing of 0.2 eV. Each energy had a search for lower electronic states. rev-vdW-DF2's also tested for a magnet, and the other methods have spin only where it found one. Free molecules and solids were relaxed in rev-vdW-DF2 too, in cells and meshes of their own, and each method has one cutoff for them and the slab. Atoms count as bonded within 1.22 times the sum of their covalent radii plus 0.1 Å, and hollows of different stacking aren't told apart. Wavenumbers are with the slab held still, so by the reduced mass the stretch of a bond to one of its atoms is too low, by up to about half where that atom is much the lighter.", "search": "The learned potential PET-MAD relaxed 112 starts, which were made by docking it at random sites. It then tried 96 changes to the lowest. Another learned potential relaxed 144 more starts. DFT relaxed 5 of the proposed structures.", "known_errors": ["Against 9 binding energies of H, O and small molecules on Ru, Rh and Ir, derived from measurements, the mean absolute error was 0.33 eV (29% of the mean size) in rev-vdW-DF2, 0.49 (43%) in r²SCAN+rVV10, 0.33 (29%) in optB88-vdW and 0.29 (25%) in RPBE. In rev-vdW-DF2, all of them were too strong. RPBE's error is mostly that of NH₃ and two alkanes, which it binds too weakly or not at all. In rev-vdW-DF2, 7 differences between them of over 0.2 eV (0.61 on average) were 25% off, and 100% had the right sign. So rev-vdW-DF2 missed our pass mark (0.2 eV and 25%, with differences under 50% off and 85% right in sign). Trends between faces are barely tested. No measured case had a halogen, a precursor or a large ligand, or was on Mo or a compound.", "A random 75 early fragments were searched again, about three times as hard and from another seed. In rev-vdW-DF2 that found a state over 0.1 eV lower (3% of a mean formation energy) in 6 of them, by at most 0.8 eV. The larger ones among them had had about 50 to 65 starts on PET-MAD, where later ones have 112."], "first_starts_that_became_something_else_on_PET-MAD": {"cyclo[C(CHCHC)CCH2CHC]*": 5, "cyclo[CCH(CCCHCHC)CH2]*": 4, "CCHCHCCCHCHC* + H*": 2, "CCH2CCCCHCHC* + H*": 2, "others": 14}, "formation_energy_eV": {"reaction": "8 CH4(g) → CCH2CHCCCHCHC* + 13.5 H2(g)", "rev-vdW-DF2": 6.64, "r²SCAN+rVV10": 7.29, "optB88-vdW": 6.88, "RPBE": 9.5, "range": "2.86 eV, 38% of their mean size (0.65 eV without RPBE)", "signs": "agree"}, "in_rev-vdW-DF2": {"bonded": "C to 2 Ir (×4); C to 1 Ir (×3)", "bonds_to_the_slab_Å": {"C1–Ir(s)": [1.86, 2.02], "C2–Ir(s)": [2.32], "C4–Ir(s)": [2.19], "C6–Ir(s)": [2.04, 2.15], "C7–Ir(s)": [2.06, 2.17], "C8–Ir(s)": [2.22], "C13–Ir(s)": [1.92, 1.95]}, "own_bonds_Å": {"C1–C2": 1.4, "C2–C4": 1.47, "C4–C6": 1.44, "C6–C7": 1.47, "C7–C8": 1.43, "C8–C10": 1.53, "C10–C13": 1.49}, "bader_charge_e": -0.88, "bader_charges_e": {"C1": -0.33, "C2": -0.03, "C4": -0.07, "C6": -0.22, "C7": -0.21, "C8": -0.07, "C10": 0.07, "C13": -0.31}, "work_function_eV": {"clean": 5.81, "with_it": 4.71}, "d_band_centre_of_the_bonded_atoms_when_clean_eV": -2.02, "largest_move_of_a_slab_atom_Å": 0.18, "wavenumbers_cm-1": "178 200 269 274 310 344 393 411 433 444 479 499 502 528 609 632 689 770 841 875 895 949 963 1044 1117 1132 1169 1193 1201 1239 1327 1368 1394 1400 2906 2961 3017 3036 3053", "poses_and_their_eV_above_it_on_the_structures_mesh": [["C to 2 Ir (×4); C to 1 Ir (×3)", 0.0], ["C to 3 Ir; C to 1 Ir (×3); C to 2 Ir (×3)", 0.01], ["C to 2 Ir (×4); C to 1 Ir", 0.2], ["C to 2 Ir (×3); C to 1 Ir; C to 4 Ir", 0.45]], "structure_Å": "C1 0.00 0.00 1.39; C2 -0.94 0.68 2.17; H3 -1.47 0.16 2.97; C4 -1.04 2.15 2.14; H5 -1.73 2.60 2.86; C6 -0.10 3.00 1.46; C7 -0.20 4.47 1.49; C8 0.64 5.33 2.24; H9 1.37 4.88 2.92; C10 0.15 6.73 2.63; H11 -0.76 6.65 3.26; H12 0.94 7.24 3.21; C13 -0.10 7.48 1.37; Ir(s) -1.58 -0.27 0.15; Ir(s) 1.34 -0.26 0.12; Ir(s) -1.64 2.46 0.06; Ir(s) 1.30 2.48 0.07; Ir(s) -1.53 5.14 0.07; Ir(s) 1.33 5.21 0.14; Ir(s) -1.50 7.89 0.13; Ir(s) 1.27 7.92 0.06"}, "run_times": ["a search for a fragment's poses with the learned potential PET-MAD (93 atoms): 689 s on 16 vCPUs (AMD EPYC).", "relaxations with a learned potential, and not DFT (93 atoms): 24 s on one shared H100.", "rev-vdW-DF2 relaxation of a slab, 6 runs (80 to 93 atoms): 58 to 202 s each on 16 vCPUs (AMD EPYC, Intel Xeon).", "rev-vdW-DF2 single point on a slab, with a search for lower electronic states, 4 runs (80 to 93 atoms): 29 to 641 s each on 16 vCPUs (AMD EPYC).", "r²SCAN+rVV10 single point on a slab, with a search for lower electronic states, 2 runs (80 to 93 atoms): 193 to 322 s each on 16 vCPUs (AMD EPYC, Intel Xeon).", "optB88-vdW single point on a slab, with a search for lower electronic states, 2 runs (80 to 93 atoms): 49 to 131 s each on 16 vCPUs (AMD EPYC, Intel Xeon).", "RPBE single point on a slab, with a search for lower electronic states, 2 runs (80 to 93 atoms): 56 to 160 s each on 16 vCPUs (AMD EPYC, Intel Xeon).", "rev-vdW-DF2 force constants of an adsorbate by finite differences in the DFT code, 3 runs (93 atoms): 556 to 2,409 s each on 16 vCPUs (AMD EPYC, Intel Xeon)."]}